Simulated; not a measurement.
{"formula": "FeScO3", "space_group": "P6_3cm", "property": "Bader charges", "method": {"name": "r²SCAN+U (U = 2.5 eV on Fe), with Bader's analysis of the density", "program": "our DFT code", "known_error": "In our tests on over 100 crystals, our DFT code's and VASP's mean charges of an element differed by 0.01 e in the median, and by about 0.3 e at most, in perchlorates, where our DFT code's match a calculation with all the electrons."}, "notes": ["Sites are numbered by element in the order of the structure's list, and are given only where an element's atoms differ by 0.05 e or more.", "A Bader charge is not an oxidation state: in a salt it's usually smaller, and in an alloy it also counts how the atoms share the space.", "Our own script averages the atoms' charges, and gives any maximum of the density on a bond between two like atoms of a non-metal or metalloid to those atoms.", "The remaining notes are on the crystal's structure and ground state.", "A non-collinear magnetic order, of which none was calculated, may be lower.", "In our tests on oxides, the gap in r²SCAN with a U missed measured ones by 0.5 eV on average, and was about as often too wide as too narrow.", "r²SCAN+U can choose the wrong magnetic order, or give one to a crystal that really has none."], "caution": "The crystal's structure or ground state is in some doubt; see the notes after the results.", "structure": {"cell": {"a": 5.763, "c": 11.605}, "sites": [["Fe", "6c", 0.3338, 0, 0], ["Sc", "2a", 0, 0, 0.2264], ["Sc", "4b", "1/3", "2/3", 0.2657], ["O", "2a", 0, 0, 0.027], ["O", "4b", "1/3", "2/3", 0.4785], ["O", "6c", 0.306, 0, 0.8307], ["O", "6c", 0.3617, 0, 0.1668]], "relaxed_in": "r²SCAN+U (U = 2.5 eV on Fe)", "starting_structure": "a calculated one from the Materials Project"}, "values": {"mean_charges_e": {"Fe": 1.88, "Sc": 2.12, "O": -1.33}, "charges_of_unlike_sites_e": {"O1": -1.3, "O2": -1.29, "O3": -1.35, "O4": -1.35}, "mean_basin_volumes_Å3": {"Fe": 8.5, "Sc": 8.4, "O": 12.9}}, "ground_state": {"method": "r²SCAN+U", "program": "our DFT code", "energy_above_hull_meV_per_atom": 23, "magnetic_order": "antiferromagnetic"}, "notes_on_the_results": {"notes": ["The remaining notes are on the crystal's structure and ground state.", "In rougher runs, whose k-points may differ, another magnetic order lies only 0.3 meV per Fe below the one that is given, and has a gap in r²SCAN+U that is about 0.4 eV narrower.", "In its magnetic order, a distortion shifts atoms by up to 0.02 Å, which is averaged out in the structure that is given."]}, "run_times": {"this_property": ["Our DFT code, r²SCAN+U single point with Bader charges (60 atoms, 96 k-points, spin-polarised): 7.5 min on 16 vCPUs (Intel Xeon)."]}}